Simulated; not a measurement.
{"formula": "Zn2TeSe", "space_group": "R3m", "property": "doping limits", "method": {"name": "r²SCAN+rVV10 supercells of the charged native defects, at one k-point, corrected for their size, and set against HSE06's band edges", "program": "VASP 6.6.1, with our DFT code for the band edges and the permittivity, and pydefect 0.10.1 for the correction", "known_error": "Where two crystals' limits differed by 0.75 eV or more, the one with the lower value had reached the higher measured carrier density in 26 of 26 p-type pairs, mostly against three oxides, and 36 of 47 n-type ones, and in wide gaps the limits can be too hopeful by 0.7 eV or more."}, "notes": ["The limits are from vacancies of Zn, Te and Se; interstitial Zn, Te and Se; the antisites Se on Zn, Te on Zn, Zn on Se and Zn on Te. Net charges are in brackets, with any spin. With its electrons paired, each is taken at its usual charges, or, if it has none, at growing charges of both signs, up to one that is too great for it, and beyond 4 only as far as its ions' full charges lead. Unpaired electrons are tried where one of those states has a level for them. A listed state needn't be the defect's stable one anywhere in the gap, and at a high charge may include carriers that the host traps beside it. The supercell has 48 atoms, and its images lie 11.0 Å apart. There, at one mean-value k-point, away from Γ, VASP relaxed 56 defect structures with PBEsol, and then, with r²SCAN+rVV10, each defect's best at each charge that it held. A relaxation stops, often at its first step in the second functional, once it is predicted to gain under 4 meV more in the first or 8 meV in the second, and that gain is counted. One that runs out of steps may have up to 50 meV left. The size correction (after Kumagai and Oba) uses a static permittivity of 10.0 to 10.2 by axis.", "A limit is the Fermi level at which the first of these native defects costs nothing, and says nothing of whether a dopant dissolves or is shallow.", "The remaining notes are on the crystal's structure and ground state.", "Without spin–orbit coupling, a narrow gap in r²SCAN+rVV10 of a compound of Sb, Te, Hg or Tl can be too wide as well as too narrow.", "With spin–orbit coupling a gap in r²SCAN+rVV10 is usually too narrow, so it needn't be nearer the real one than the gap without."], "caution": "Some of these results are doubtful; see the notes after them.", "structure": {"cell": {"a": 4.151, "c": 20.311}, "sites": [["Zn", "3a", 0, 0, 0], ["Zn", "3a", 0, 0, 0.4894], ["Te", "3a", 0, 0, 0.6189], ["Se", "3a", 0, 0, 0.1201]], "relaxed_in": "r²SCAN+rVV10", "starting_structure": "a calculated one from the Materials Project"}, "values": {"host_band_gap_eV": 1.55, "p_type_limit_above_valence_band_eV": -0.69, "n_type_limit_below_conduction_band_eV": -0.17, "growth_for_these_limits": "the best for each doping"}, "ground_state": {"method": "r²SCAN+rVV10", "program": "our DFT code", "energy_above_hull_meV_per_atom": 31, "magnetic_order": "none"}, "notes_on_the_results": {"notes": ["Aligned by the mean electrostatic potential, HSE06's valence-band top lies 0.26 eV below r²SCAN+rVV10's, and its conduction-band bottom 0.26 eV above r²SCAN+rVV10's, whose gap is 1.02 eV with the supercell's settings. These values leave out spin–orbit coupling, which narrows the ground state's gap by 0.26 eV. The chemical potentials are bounded by the crystal's competing phases, calculated in our DFT code with r²SCAN+rVV10 at 0 K. Any lower form of its own formula is ignored. These energies put the crystal 31 meV per atom above its competing phases of other formulas, so it is taken as level with them, which narrows the chemical potentials' range or fixes them.", "p-type limit: −0.69 eV, counted from the valence-band top into the gap, and so inside the band. Only with the Fermi level there would interstitial Zn (2+) cost nothing. This is with chemical potentials, counted from the elements at 0 K, of −1.07 eV for Zn, 0.00 eV for Te and −0.59 eV for Se, in equilibrium with elemental Te, solid ZnSe from the Materials Project and solid ZnTe from the Materials Project.", "In that growth, with the Fermi level at the valence-band top, the formation energies, in the order in which the donors would pin it, are 1.37 eV for interstitial Zn (2+), 1.59 eV for Te on Zn (2+), 1.99 eV for the Se vacancy (2+), 2.00 eV for the Te vacancy (2+), 2.22 eV for Se on Zn (2+), 3.55 eV for Zn on Se (2+), 3.58 eV for Zn on Te (2+), 1.81 eV for Te on Zn (+, spin 1/2), 2.27 eV for Se on Zn (+, spin 1/2), 3.05 eV for interstitial Zn (+, spin 1/2), 3.85 eV for Zn on Se (+, spin 1/2), 3.95 eV for the Te vacancy (+, spin 1/2) and 4.05 eV for Zn on Te (+, spin 1/2). Interstitial Zn (2+) has 1 Se at 2.52 Å, 3 Te at 2.64 Å and 3 Zn at 3.01 to 3.07 Å.", "n-type limit: −0.17 eV, counted from the conduction-band bottom into the gap, and so inside the band. Only with the Fermi level there would the Zn vacancy (2−) cost nothing. By HSE06's edges that is too near the edge to tell whether n-type doping is hindered. This is with chemical potentials, counted from the elements at 0 K, of 0.00 eV for Zn, −1.07 eV for Te and −1.66 eV for Se, in equilibrium with elemental Zn, solid ZnSe from the Materials Project and solid ZnTe from the Materials Project.", "In that growth, with the Fermi level at the conduction-band bottom, the formation energies, in the order in which the acceptors would pin it, are 0.34 eV for the Zn vacancy (2−), 2.51 eV for the Se vacancy (3−, spin 1/2), 1.76 eV for the Se vacancy (2−), 1.92 eV for the Te vacancy (2−), 2.90 eV for the Te vacancy (3−, spin 1/2), 2.09 eV for Zn on Se (2−), 4.46 eV for Zn on Se (4−), 3.36 eV for Zn on Se (3−, spin 1/2), 2.33 eV for Zn on Te (2−), 3.92 eV for interstitial Se (2−), 1.98 eV for Zn on Se (−, spin 1/2), 2.16 eV for the Se vacancy (−, spin 1/2), 2.17 eV for the Te vacancy (−, spin 1/2), 4.47 eV for interstitial Te (2−), 2.37 eV for Zn on Te (−, spin 1/2), 3.85 eV for interstitial Se (−, spin 1/2) and 4.21 eV for interstitial Te (−, spin 1/2). Where a defect costs more at a greater charge, by these energies it never takes that charge with the Fermi level in the gap. Around the Zn vacancy (2−), its 3 nearest Se (at first 2.51 Å away) move about 0.05 Å inwards, and its nearest Te (at first 2.63 Å away) moves about 0.2 Å inwards.", "Se on Zn (4+), Se on Zn (3+), Te on Zn (4+), Te on Zn (3+), Zn on Se (4+), Zn on Se (3+), Zn on Te (4+) and Zn on Te (3+) are left out, since each doesn't hold that charge here, and takes electrons from the valence band or from distant atoms. Zn on Te (4−) and Zn on Te (3−) are left out, since each doesn't hold that charge here, and gives electrons to the conduction band or to distant atoms. Whether a defect holds a charge was tested only in PBEsol or r²SCAN, so a state that is left out might be held with the Fermi level between r²SCAN's band edge and HSE06's. Both limits lie beyond r²SCAN's own band edges, so such a state could pin the Fermi level sooner. A hole or an electron in a wide orbital that is made of a band's own states is taken to move with that band's edge from r²SCAN to HSE06. The formation energies above include that change, which is 0.26 eV for the Te vacancy (+, spin 1/2) and 0.26 eV for interstitial Zn (+, spin 1/2).", "The remaining notes are on the crystal's structure and ground state.", "Another structure of this formula, one from Alexandria in space group I-42d, lies 17 meV per atom below the crystal."]}, "run_times": {"this_property": ["Our DFT code, r²SCAN single point, 2 runs (4 atoms): 4 s (108 k-points) and 7 s (392 k-points) on 4 vCPUs.", "Our DFT code, r²SCAN single point with band energies, 3 runs (4 atoms): from 5 s (108 k-points, bands at 68 k-points) to 9 s (108 k-points, bands at 3 k-points) on 4 vCPUs, summing to 19 s.", "Our DFT code, HSE06 single point (4 atoms, 196 k-points): 26 s on 16 vCPUs (Intel Xeon).", "Our DFT code, r²SCAN DFPT Γ-point phonons, permittivity and Born charges with their ground state (4 atoms, 256 k-points, 864-point k-mesh for the density and further k-points of its own for the field's response): 2.5 min on 4 vCPUs (Intel Xeon Platinum 8488C).", "pydefect, finite-size charge corrections, 86 runs: 2 to 4 s each on 4 vCPUs, summing to 3.5 min.", "Its runs, timed or not, include those on the perfect crystal, and any on an element, but not those behind its hull of competing phases."]}}